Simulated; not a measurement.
{"formula": "Mn2Pd3Pt3", "space_group": "Pmmm", "property": "magnetic moments under pressure", "method": {"name": "r²SCAN, from cells of slightly less and more volume with the shape and atoms relaxed, at 0 K", "program": "dft", "known_error": "In our tests of r²SCAN on three strongly magnetic metals, the net moment's fall with pressure was within 12% of the measured one in two of them, but three times too small in YFe₂, and in 29 crystals whose d ln m/d ln V was 1 or more, another meta-GGA found no magnetic order in half, and typically differed by a factor of two in the rest."}, "notes": ["The values leave out spin–orbit coupling.", "The remaining notes are on the crystal's structure and ground state.", "r²SCAN can give a metal moments that are too large, or that the real one lacks, and can choose the wrong order."], "structure": {"cell": {"a": 3.906, "b": 3.903, "c": 7.811}, "sites": [["Mn", "2q", 0, 0, 0.2495], ["Pd", "1e", 0, 0.5, 0], ["Pd", "2t", 0.5, 0.5, 0.2494], ["Pt", "1b", 0.5, 0, 0], ["Pt", "1d", 0.5, 0, 0.5], ["Pt", "1g", 0, 0.5, 0.5]], "relaxed_in": "r²SCAN", "starting_structure": "a calculated one from the Alexandria database"}, "values": {"log_moment_slope_with_log_volume": 0.34, "hydrostatic_bulk_modulus_GPa": 190}, "ground_state": {"method": "r²SCAN", "program": "dft", "energy_above_hull_meV_per_atom": 0, "magnetic_order": "antiferromagnetic"}, "notes_on_the_results": {"notes": ["With 2% less and more volume (steps of 0.02 in ln V), and the shape and atoms relaxed, in the same magnetic order, the pressure changes by +4.01 and −3.60 GPa, which is a bulk modulus of 190 GPa. Each 1% of volume changes a by 0.33%, b by 0.30% and c by 0.37%.", "The integral of the spin density's size, which is 1.22 μB per atom, changes by −0.71% when squeezed and by +0.66% when stretched, so d ln m/d ln V is 0.34."]}, "run_times": {"this_property": ["r²SCAN relaxation in a fixed cell, 6 runs (16 atoms, 392 k-points, spin-polarised): from 64 s (1 step) to 2.5 min (3 steps) on 16 vCPUs (Intel Xeon), summing to 9.6 min."]}}